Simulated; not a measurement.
{"formula": "InV2Cl6", "space_group": "P-31m", "property": "magnetocrystalline anisotropy and orbital moments", "method": {"name": "r²SCAN with spin–orbit coupling, by second variation with a local stand-in for r²SCAN's exchange–correlation kernel in the spins' response", "program": "dft", "known_error": "On 20 ferromagnetic metals in our tests, given their measured structures and orders, it had the measured easy direction for 15 and the anisotropy constant within a factor of two for 10, but another order can reverse its sign."}, "notes": ["The finest k-mesh has 1,728 points, with 121 empty bands and a smearing of 0.1 eV.", "The remaining notes are on the crystal's structure and ground state.", "r²SCAN+U+rVV10 can choose the wrong magnetic order, or give one to a crystal that really has none."], "caution": "The crystal's structure or ground state is in some doubt; see the notes after the results.", "values": {"anisotropy_constant_MJ_per_m3": null}, "structure": {"cell": {"a": 6.381, "c": 5.977}, "sites": [["In", "1a", 0, 0, 0], ["V", "2d", "1/3", "2/3", 0.5], ["Cl", "6k", 0.3654, 0, 0.2658]], "relaxed_in": "r²SCAN+U+rVV10 (U = 1 eV on V)", "starting_structure": "a calculated one from the Alexandria database"}, "ground_state": {"method": "r²SCAN+U+rVV10", "program": "dft", "energy_above_hull_meV_per_atom": 81, "magnetic_order": "ferromagnetic"}, "notes_on_the_results": {"notes": ["None of the figures below is given as a value, since it is an oxide or a halide that comes out as a metal, which is often false and then spoils the anisotropy.", "Spin–orbit coupling is added to the collinear state by second variation. In r²SCAN the spin moments within atomic spheres are In −0.19, V 2.33, Cl −0.04 μB. This calculation leaves out the U, so its moments and gap differ from the ground state's. The net spin moment gives μ₀M = 0.28 T.", "The spins come out lying in the plane at right angles to c. Along c they cost 0.0382 meV per magnetic atom more, so K = −0.058 MJ/m³, to within about 0.016 from the k-points and their smearing. The order has less symmetry than the crystal, and these directions are for one of its domains.", "Orbital moments within atomic spheres, in second variation, with the spins along c and then along a, and positive where parallel to the atom's spin: V −0.033 and −0.033 μB.", "The remaining notes are on the crystal's structure and ground state.", "The crystal comes out as a metal with its U, which suits insulators: a U favours moments, and an order of charges or orbitals that would open a gap can be missed."]}, "run_times": {"this_property": ["r²SCAN single point with force-theorem magnetic anisotropy, 2 runs (9 atoms, 216 k-points, spin-polarised): 24 s and 8.6 min (1,728-point k-mesh for the non-self-consistent bands) on 16 vCPUs.", "pymatgen, Ewald sums of magnetic dipoles: 1 s on 4 vCPUs (Intel Xeon).", "Together these used 2.4 vCPU-hours."]}}